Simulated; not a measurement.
{"formula": "KI", "space_group": "Fm-3m", "property": "the optical frequencies, with the atoms that move in each", "method": {"name": "lattice dynamics at Γ, starting from the crystal as relaxed in PBE+D3", "program": "our DFT code", "run_in": "PBE+D3", "as_run": ["Our DFT code calculated the vibrations at Γ by perturbation theory in PBE+D3, for the relaxed crystal."], "in_general": "The harmonic frequencies at the zone centre of the primitive cell are calculated in the ground state's own method and magnetic order, for a metal or an insulator. They leave out the longitudinal shift, anharmonicity and the rest of the zone, so they can't show that a crystal is stable. Against 15 or more crystals' measurements, r²SCAN's and HSE06's highest frequency was typically 2 or 3% off, more if soft. Our DFT code gives the force constants, or VASP the forces on displaced atoms, from which our own scripts take them. The scripts impose the crystal's symmetry and the acoustic sum rule, and find the modes."}, "notes": ["Our DFT code calculated the vibrations at Γ by perturbation theory in PBE+D3, for the relaxed crystal."], "structure": {"cell": {"a": 7.005}, "sites": [["K", "4a", 0, 0, 0], ["I", "4b", 0.5, 0.5, 0.5]], "relaxed_in": "PBE+D3", "starting_structure": "a measured one from the Crystallography Open Database"}, "values": {"lowest_optical_vibration_at_Γ_in_cm⁻¹": 105, "highest_vibration_at_Γ_without_the_longitudinal_shift_in_cm⁻¹": 105}, "notes_on_the_results": {"notes": ["Optical vibrations at Γ in cm⁻¹: 105 (×3). Its kinetic energy is 76% K and 24% I. In a polar crystal these are the transverse frequencies.", "Each element's frequency in cm⁻¹, if one of its atoms moved in every primitive cell, all in step, with the other atoms held, as a root mean square over sites and directions: K 92 and I 51. The root mean square of all the frequencies at Γ, with the three acoustic ones as zero, is 74 cm⁻¹."]}, "run_times": {"this_calculation": ["Our DFT code, PBE+D3 DFPT Γ-point phonons with their ground state (2 atoms, 5×5×5 k-mesh): 12 s on 4 vCPUs (Intel Xeon)."]}}